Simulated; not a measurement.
{"formula": "AgAsSe", "space_group": "P2_1", "property": "lattice thermal conductivity", "of": {"temperature_K": 300}, "method": {"name": "harmonic phonons by finite displacements in r²SCAN", "program": "Our DFT code for the forces and phonopy 4.13 for the interpolation, with our own scripts for the force constants and sums", "known_error": "In our tests of r²SCAN, 11 of 136 crystals with a measured structure had an imaginary mode, and in 7 crystals whose lowest mode was at 20i to 73i cm⁻¹, VASP's lay within 9 cm⁻¹ of it."}, "notes": ["The electrons are smeared by 0.15 eV, which weakens any anomaly that comes from the Fermi surface.", "In a metal an imaginary mode can depend on the functional: in our test on a compound without moments, one of about 70i cm⁻¹ in r²SCAN was a real 75 in PBEsol.", "The k-points can move a metal's low modes far: in our tests a denser mesh raised one by half in one metal, and made a large imaginary one real in another.", "Wavevectors q are in the reciprocal axes of the conventional cell.", "The remaining notes are on the crystal's structure and ground state.", "r²SCAN puts Cu's and Ag's filled d levels too high, so such a compound's gap is typically 0.6 to 1.1 eV too narrow, and can close."], "caution": "The crystal's structure or ground state is in some doubt; see the notes after the results.", "values": {"conductivity_W_per_m_K": null}, "structure": {"cell": {"a": 4.782, "b": 3.822, "c": 7.853, "beta": 90.83}, "sites": [["Ag", "2a", 0.1452, 0, 0.3898], ["As", "2a", 0.329, 0.1382, 0.9854], ["Se", "2a", 0.3526, 0.2912, 0.6868]], "relaxed_in": "r²SCAN", "starting_structure": "a calculated one from the Alexandria database"}, "ground_state": {"method": "r²SCAN", "program": "our DFT code", "energy_above_hull_meV_per_atom": 84, "magnetic_order": "none"}, "notes_on_the_results": {"notes": ["No conductivity was calculated, since the Boltzmann equation needs every phonon to be real.", "There are imaginary modes at 3 of the 8 wavevectors that were calculated. The lowest calculated mode is 19i cm⁻¹ at q = (1/2, 0, 1/2). It has 76% of its kinetic energy on Ag and 17% on Se. Ag moves furthest. So the crystal, as calculated, would probably distort at 0 K, unless zero-point motion prevents it. Heat can make such a structure stable, which harmonic phonons can't show.", "The remaining notes are on the crystal's structure and ground state.", "Another structure of this formula, one from the Materials Project in space group Pnma, lies 53 meV per atom below the crystal."]}, "run_times": {"this_property": ["Our DFT code, r²SCAN single point (6 atoms, 640 k-points): 54 s on 4 vCPUs (AMD EPYC).", "Our DFT code, r²SCAN single point, 145 runs: from 16 s (6 atoms, 640 k-points) to 2.5 min (12 atoms, 720 k-points) on 16 vCPUs (AMD EPYC), summing to 2.8 h.", "phonopy, phonon spectrum and thermal properties from given force constants (6 atoms): 2 s on 4 vCPUs (AMD EPYC).", "phonopy, phonon density of states from given force constants (6 atoms): 2 s on 4 vCPUs (AMD EPYC).", "Together these used 44 vCPU-hours."]}}